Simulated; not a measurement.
{"material": "amorphous SiO₂/largely crystalline HfO₂ with an oxide layer of 75% Nb and 25% Ge", "family": "dipole layers between amorphous silica and largely crystalline hafnia", "design": {"dopant": "Ge", "codopant": "Nb", "share": 75}, "added_cations_1e14_per_cm2": {"Ge": 1.81, "Nb": 5.44}, "method": "Learned potentials made this structure. NEP89 quenched the two films, and PET-MAD relaxed them, and then, with every mass set to 25 u, melted the middle of the stack at 5000 K, held it at 3200 K for 4.5 ps, cooled it to 1400 K in 9 ps and then to 100 K, and relaxed it. r²SCAN at 500 eV (PAW, Γ point, dipole correction) then relaxed it for up to 12 steps, towards 0.12 eV/Å. Atoms tagged 0 stayed where the potentials put them, and those tagged 2 moved as one body. The undoped stacks' and crystalline oxides' values were calculated beforehand in the DFT code, with the same PAW files. A threshold shift is the vacuum step of a blank, which is the same stack with a layer of HfO₂, less this stack's.", "check_against_measurements": "This method missed its check: for six elements, differences between mean shifts were 0.32 V off, where 0.25 was allowed and predicting no change gives 0.44. That supports a large change's direction, and not its size. The other quantities are unchecked. No measured shift was compared for Ge. No measured shift was compared for Nb.", "limits": "There is no silicon channel, gate metal or fixed charge, and the layer was put at the interface by hand. The potentials have no explicit long-range electrostatics. PET-MAD's energies favour large dipoles more than r²SCAN's do, so it probably exaggerates differences between layers. The slab's free faces can set its gap. The melt's height is fixed by an assumed volume for each oxide, which the added thickness mostly repeats.", "note": "This is one small glass. Its step scatters from glass to glass by 0.6 to 1.2 V, depending on the layer, so only the mean of many is a prediction. A state's shares are as the DFT code divides it among the atoms, and another division would give other shares.", "zero_of_the_shifts": "The blank only adds HfO₂ to HfO₂, which should shift nothing, yet its vacuum step lies 0.26 ± 0.05 V from that of the stack with no layer, for an unknown cause. So the zero of these shifts is unsure by about that much, and those from the blank were mostly more negative than the measured ones. This layer's mean shift is negative from the blank and positive from the stack with no layer, so the calculation doesn't show which way it moves a threshold.", "threshold_shift_of_all_cells_V": {"mean": -0.16, "standard_error": 0.061, "cells": 126, "mean_from_the_stack_with_no_layer": 0.1}, "r2SCAN": {"vacuum_step_hafnia_less_silica_eV": -1.494, "slab_gap_eV": 3.449, "highest_filled_state_shares": {"O": 0.95, "Si": 0.0, "Hf": 0.03, "Nb": 0.01, "Ge": 0.01}, "lowest_empty_state_shares": {"O": 0.3, "Si": 0.0, "Hf": 0.04, "Nb": 0.65, "Ge": 0.01}, "threshold_shift_V": 0.098, "largest_force_left_eV_per_angstrom": 0.064, "dopants": {"Ge": {"effective_coordination_number": 4.4, "oxygen_bond_angstrom": 1.803, "share_of_its_oxygens_on_Si": 0.11, "share_of_its_oxygens_on_Hf": 0.56}, "Nb": {"effective_coordination_number": 4.94, "oxygen_bond_angstrom": 1.951, "share_of_its_oxygens_on_Si": 0.11, "share_of_its_oxygens_on_Hf": 0.67}}, "Si_O_Si_bridges": 45, "oxygens_on_one_Si": 6, "O_O_bonds": 0}, "structure_from_the_learned_potentials": {"cell_angstrom": [10.5, 10.5, 30.0], "elements": "O O Si O Si O O O O O Si Si O O O O O O O Si O O Si O O O O O Si O O O O Si O Si O Si O O Si O O O Si O O O Si O Si Si Si Si Si O O O O O O O O O Si Si Si Si O Si O Si O O O Hf O O O O O O O Hf Hf O O O O O Hf Hf O O O O O O Hf Hf O O Hf O Hf O O Hf Hf O Hf Hf O O Hf O Hf O O Hf O O O O O O Hf O Hf O O Hf O O O Hf O Hf Hf O O Hf Hf O Nb O O Nb O O O O Nb O O O O Nb Nb O Nb O Ge O O Ge O O O O O", "tags": "111011001000011111000100110010101011101010011011010000000011000001111111212212121112222111212211112111111221122112221222212122221122111211222112111111111111111111111111111", "positions_angstrom": [[0.295, 2.84, 12.164], [10.467, 3.929, 9.72], [2.322, 0.432, 9.647], [2.556, 7.418, 8.892], [1.683, 2.672, 13.037], [5.816, 3.204, 12.176], [2.048, 0.667, 8.065], [3.734, 3.728, 6.131], [1.446, 9.619, 10.009], [0.396, 8.59, 7.847], [4.088, 7.032, 8.541], [5.14, 9.681, 7.012], [4.251, 5.845, 7.454], [5.322, 0.508, 12.194], [3.818, 10.487, 10.159], [7.953, 4.562, 12.679], [7.439, 6.806, 14.292], [0.991, 5.718, 12.104], [7.866, 5.01, 7.742], [4.957, 4.532, 6.816], [5.914, 10.472, 8.214], [8.32, 10.393, 9.272], [1.022, 4.642, 8.705], [4.654, 8.32, 7.751], [7.452, 1.577, 11.087], [6.275, 9.249, 10.427], [7.579, 8.41, 8.043], [7.849, 2.363, 8.481], [0.4, 2.587, 10.571], [9.134, 9.117, 5.97], [2.673, 3.686, 12.21], [1.551, 3.405, 7.793], [7.084, 4.307, 10.128], [1.189, 8.236, 9.195], [5.99, 5.965, 11.968], [0.206, 7.115, 11.873], [4.514, 8.431, 11.906], [7.139, 3.821, 8.561], [3.445, 6.138, 11.865], [9.204, 5.132, 5.599], [2.324, 5.084, 11.463], [6.347, 9.361, 5.937], [3.873, 10.435, 6.339], [2.202, 4.997, 9.816], [4.93, 9.827, 11.162], [7.524, 7.031, 5.856], [9.782, 0.462, 14.121], [1.834, 1.838, 10.291], [2.306, 0.413, 6.481], [1.508, 3.125, 14.56], [7.704, 5.474, 6.194], [7.001, 9.549, 9.037], [0.225, 5.644, 5.987], [2.143, 3.384, 6.251], [7.676, 8.526, 6.417], [5.615, 3.677, 8.032], [6.231, 4.824, 5.787], [2.024, 1.841, 5.748], [4.97, 6.774, 9.83], [9.85, 1.509, 10.108], [0.423, 7.21, 5.531], [0.58, 5.734, 7.58], [1.295, 9.807, 5.815], [1.266, 4.502, 5.422], [0.193, 8.676, 6.255], [4.776, 6.883, 11.435], [6.677, 4.514, 11.69], [8.317, 1.413, 9.736], [0.251, 7.37, 10.239], [8.504, 5.762, 13.612], [7.13, 1.45, 13.777], [6.414, 1.701, 12.322], [9.178, 6.926, 22.743], [7.431, 8.305, 20.482], [7.428, 9.679, 24.517], [5.681, 8.39, 24.137], [2.406, 7.727, 19.887], [2.183, 4.406, 22.554], [0.402, 5.592, 20.905], [3.932, 1.996, 24.576], [3.342, 3.414, 16.693], [5.725, 0.041, 19.19], [5.604, 4.673, 15.471], [9.184, 3.147, 24.141], [0.43, 0.562, 23.043], [5.686, 4.398, 22.557], [0.434, 1.996, 24.57], [0.784, 8.444, 12.587], [5.507, 2.79, 18.521], [3.848, 8.436, 17.742], [9.179, 8.391, 24.136], [9.119, 9.593, 20.361], [3.926, 9.68, 24.511], [7.43, 7.238, 24.564], [9.053, 0.548, 18.904], [2.064, 1.09, 12.997], [2.288, 2.485, 19.126], [7.539, 5.556, 20.815], [7.43, 5.807, 23.037], [5.419, 9.763, 17.281], [4.017, 5.988, 17.356], [7.491, 3.008, 20.2], [7.647, 6.819, 19.012], [0.372, 0.369, 20.905], [2.009, 9.551, 20.569], [3.927, 7.24, 24.563], [3.93, 4.436, 24.509], [2.232, 4.104, 20.443], [7.606, 2.047, 18.262], [0.426, 9.682, 24.508], [3.928, 5.809, 23.037], [0.98, 10.08, 13.649], [7.386, 0.182, 21.028], [7.434, 1.994, 24.578], [3.931, 0.562, 23.049], [0.432, 4.437, 24.505], [9.254, 4.187, 20.386], [5.684, 9.649, 22.559], [2.181, 6.929, 22.739], [5.684, 3.144, 24.144], [2.183, 1.676, 22.755], [9.163, 5.006, 14.914], [5.68, 6.923, 22.747], [9.422, 5.54, 18.807], [2.178, 9.652, 22.553], [9.182, 4.401, 22.554], [2.183, 3.148, 24.139], [5.683, 1.673, 22.762], [0.388, 1.631, 18.998], [0.405, 3.044, 20.59], [9.181, 1.677, 22.757], [7.432, 0.559, 23.05], [3.697, 0.272, 20.836], [8.178, 6.383, 16.904], [1.1, 7.779, 17.692], [2.179, 8.392, 24.133], [0.992, 1.63, 16.995], [4.041, 1.512, 19.218], [0.429, 5.811, 23.032], [7.435, 4.435, 24.512], [9.174, 9.652, 22.557], [5.806, 4.163, 20.414], [2.228, 9.425, 17.148], [0.431, 7.241, 24.559], [9.096, 4.6, 16.792], [0.497, 4.364, 16.783], [2.133, 5.519, 19.023], [0.536, 6.992, 19.291], [3.778, 0.468, 17.396], [0.302, 8.332, 20.735], [6.692, 8.182, 17.769], [8.857, 2.264, 16.117], [3.921, 6.758, 19.107], [9.307, 8.024, 18.95], [5.782, 8.854, 15.485], [4.915, 8.105, 20.146], [1.843, 9.521, 15.256], [7.344, 7.909, 15.815], [4.985, 4.379, 17.038], [5.816, 5.537, 18.877], [8.258, 0.851, 15.172], [3.996, 5.583, 20.805], [6.043, 9.441, 20.63], [9.303, 6.774, 12.613], [8.485, 9.333, 15.632], [1.643, 3.091, 16.302], [7.375, 3.885, 17.308], [6.882, 0.713, 16.771], [1.539, 10.339, 18.79], [9.427, 3.064, 18.507], [4.111, 3.059, 20.669]]}, "structure_after_r2SCAN": {"cell_angstrom": [10.5, 10.5, 30.0], "elements": "O O Si O Si O O O O O Si Si O O O O O O O Si O O Si O O O O O Si O O O O Si O Si O Si O O Si O O O Si O O O Si O Si Si Si Si Si O O O O O O O O O Si Si Si Si O Si O Si O O O Hf O O O O O O O Hf Hf O O O O O Hf Hf O O O O O O Hf Hf O O Hf O Hf O O Hf Hf O Hf Hf O O Hf O Hf O O Hf O O O O O O Hf O Hf O O Hf O O O Hf O Hf Hf O O Hf Hf O Nb O O Nb O O O O Nb O O O O Nb Nb O Nb O Ge O O Ge O O O O O", "tags": "111011001000011111000100110010101011101010011011010000000011000001111111212212121112222111212211112111111221122112221222212122221122111211222112111111111111111111111111111", "positions_angstrom": [[0.382, 2.907, 12.173], [10.46, 3.922, 9.705], [2.312, 0.435, 9.642], [2.556, 7.418, 8.892], [1.814, 2.723, 12.963], [5.79, 3.252, 12.186], [2.048, 0.667, 8.065], [3.734, 3.728, 6.131], [1.44, 9.622, 10.014], [0.396, 8.59, 7.847], [4.088, 7.032, 8.541], [5.14, 9.681, 7.012], [4.251, 5.845, 7.454], [5.275, 0.54, 12.212], [3.81, 10.502, 10.15], [7.967, 4.608, 12.617], [7.47, 6.91, 14.165], [0.998, 5.694, 12.073], [7.866, 5.01, 7.742], [4.957, 4.532, 6.816], [5.914, 10.472, 8.214], [8.328, 10.394, 9.263], [1.022, 4.642, 8.705], [4.654, 8.32, 7.751], [7.316, 1.576, 11.0], [6.271, 9.282, 10.432], [7.579, 8.41, 8.043], [7.849, 2.363, 8.481], [0.386, 2.602, 10.588], [9.134, 9.117, 5.97], [2.785, 3.706, 12.088], [1.551, 3.405, 7.793], [7.062, 4.323, 10.118], [1.189, 8.236, 9.195], [5.97, 5.99, 11.966], [0.25, 7.111, 11.829], [4.514, 8.468, 11.911], [7.139, 3.821, 8.561], [3.416, 6.212, 11.835], [9.204, 5.132, 5.599], [2.349, 5.112, 11.421], [6.347, 9.361, 5.937], [3.873, 10.435, 6.339], [2.209, 5.017, 9.782], [4.923, 9.859, 11.162], [7.524, 7.031, 5.856], [9.867, 0.556, 13.973], [1.797, 1.837, 10.264], [2.306, 0.413, 6.481], [1.735, 3.275, 14.458], [7.704, 5.474, 6.194], [7.001, 9.549, 9.037], [0.225, 5.644, 5.987], [2.143, 3.384, 6.251], [7.676, 8.526, 6.417], [5.615, 3.677, 8.032], [6.231, 4.824, 5.787], [2.024, 1.841, 5.748], [4.976, 6.802, 9.832], [9.78, 1.529, 10.258], [0.423, 7.21, 5.531], [0.58, 5.734, 7.58], [1.295, 9.807, 5.815], [1.266, 4.502, 5.422], [0.193, 8.676, 6.255], [4.771, 6.922, 11.434], [6.658, 4.545, 11.674], [8.29, 1.412, 9.737], [0.255, 7.35, 10.203], [8.512, 5.842, 13.503], [7.175, 1.514, 13.688], [6.364, 1.738, 12.287], [9.272, 7.137, 22.548], [7.518, 8.507, 20.299], [7.523, 9.89, 24.322], [5.775, 8.601, 23.942], [2.492, 7.923, 19.704], [2.277, 4.617, 22.358], [0.519, 5.796, 20.71], [4.027, 2.207, 24.38], [3.476, 3.572, 16.638], [5.801, 0.235, 19.004], [5.652, 4.814, 15.24], [9.279, 3.358, 23.946], [0.524, 0.773, 22.847], [5.781, 4.609, 22.361], [0.528, 2.207, 24.375], [0.86, 8.421, 12.541], [5.618, 2.957, 18.371], [3.928, 8.616, 17.555], [9.273, 8.602, 23.94], [9.207, 9.785, 20.176], [4.02, 9.891, 24.316], [7.524, 7.45, 24.368], [9.136, 0.739, 18.725], [2.175, 1.142, 12.927], [2.352, 2.687, 18.961], [7.632, 5.763, 20.637], [7.524, 6.018, 22.842], [5.507, 9.935, 17.093], [4.168, 6.185, 17.154], [7.586, 3.214, 20.044], [7.731, 7.011, 18.838], [0.471, 0.576, 20.717], [2.108, 9.756, 20.375], [4.022, 7.452, 24.368], [4.024, 4.647, 24.314], [2.318, 4.312, 20.252], [7.671, 2.209, 18.122], [0.52, 9.892, 24.312], [4.023, 6.02, 22.842], [1.033, 10.136, 13.485], [7.481, 0.391, 20.829], [7.529, 2.205, 24.383], [4.025, 0.773, 22.854], [0.526, 4.648, 24.309], [9.341, 4.39, 20.209], [5.778, 9.86, 22.363], [2.275, 7.14, 22.544], [5.779, 3.355, 23.948], [2.277, 1.887, 22.56], [9.235, 5.127, 14.786], [5.774, 7.134, 22.552], [9.524, 5.734, 18.634], [2.272, 9.863, 22.358], [9.277, 4.612, 22.358], [2.278, 3.359, 23.944], [5.778, 1.884, 22.566], [0.464, 1.822, 18.823], [0.478, 3.249, 20.405], [9.275, 1.888, 22.562], [7.526, 0.77, 22.855], [3.78, 0.485, 20.633], [8.226, 6.521, 16.758], [1.19, 7.954, 17.51], [2.274, 8.604, 23.937], [1.099, 1.811, 16.844], [4.108, 1.723, 19.008], [0.524, 6.022, 22.836], [7.529, 4.646, 24.316], [9.269, 9.863, 22.361], [5.894, 4.354, 20.235], [2.317, 9.617, 16.975], [0.525, 7.452, 24.364], [9.183, 4.736, 16.649], [0.593, 4.532, 16.622], [2.248, 5.708, 18.816], [0.621, 7.203, 19.105], [3.861, 0.64, 17.198], [0.397, 8.537, 20.553], [6.769, 8.361, 17.602], [8.974, 2.432, 15.922], [4.01, 6.95, 18.905], [9.392, 8.222, 18.77], [5.874, 9.021, 15.31], [5.009, 8.297, 19.947], [1.885, 9.636, 15.099], [7.421, 8.057, 15.659], [5.146, 4.563, 16.847], [5.925, 5.716, 18.698], [8.368, 0.982, 15.043], [4.091, 5.789, 20.613], [6.13, 9.64, 20.439], [9.312, 6.824, 12.494], [8.585, 9.459, 15.508], [1.785, 3.275, 16.192], [7.422, 4.029, 17.104], [6.995, 0.871, 16.632], [1.592, 10.519, 18.602], [9.485, 3.255, 18.322], [4.196, 3.264, 20.473]]}, "run_times": ["melt and quench of 2 cells with the learned potential PET-MAD, 64 runs (171 atoms): 3,231 to 6,951 s each on 4 vCPUs (AMD EPYC).", "r²SCAN relaxation, 127 runs (171 atoms): 97 to 907 s each on 16 vCPUs (AMD EPYC, Intel Xeon).", "HSE06 single point, 4 runs (171 atoms): 388 to 1,281 s each on 16 vCPUs (AMD EPYC, Intel Xeon)."]}